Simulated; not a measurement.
{"formula": "VAu4", "space_group": "I4/m", "property": "magnetic moments under pressure", "method": {"name": "r²SCAN, from cells of slightly less and more volume with the shape and atoms relaxed, at 0 K", "program": "dft", "known_error": "In our tests of r²SCAN on three strongly magnetic metals, the net moment's fall with pressure was within 12% of the measured one in two of them, but three times too small in YFe₂, and in 29 crystals whose d ln m/d ln V was 1 or more, another meta-GGA found no magnetic order in half, and typically differed by a factor of two in the rest."}, "notes": ["The values leave out spin–orbit coupling.", "The remaining notes are on the crystal's structure and ground state.", "r²SCAN can give a metal moments that are too large, or that the real one lacks, and can choose the wrong order."], "caution": "The crystal's structure or ground state is in some doubt; see the notes after the results.", "values": {"log_moment_slope_with_log_volume": 0.72, "hydrostatic_bulk_modulus_GPa": 145}, "structure": {"cell": {"a": 6.528, "c": 3.997}, "sites": [["V", "2a", 0, 0, 0], ["Au", "8h", 0.2052, 0.3971, 0]], "relaxed_in": "r²SCAN", "starting_structure": "a calculated one from the Materials Project"}, "ground_state": {"method": "r²SCAN", "program": "dft", "energy_above_hull_meV_per_atom": 17, "magnetic_order": "antiferromagnetic"}, "notes_on_the_results": {"notes": ["With 2% less and more volume (steps of 0.02 in ln V), and the shape and atoms relaxed, in the same magnetic order, the pressure changes by +3.07 and −2.74 GPa, which is a bulk modulus of 145 GPa. Each 1% of volume changes a by 0.35% and c by 0.30%.", "The integral of the spin density's size, which is 0.59 μB per atom, changes by −1.48% when squeezed and by +1.38% when stretched, so d ln m/d ln V is 0.72.", "The remaining notes are on the crystal's structure and ground state.", "In its magnetic order, a distortion strains the crystal by up to 0.4%, which is averaged out in the structure that is given."]}, "run_times": {"this_property": ["r²SCAN relaxation in a fixed cell, 11 runs (10 atoms, 630 k-points, spin-polarised): from 1.8 min (2 steps) to 6.7 min (3 steps) on 16 vCPUs, summing to 42 min."]}}